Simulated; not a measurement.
{"formula": "Hg2SiTe4", "space_group": "I-4", "property": "lattice thermal conductivity", "of": {"temperature_K": 300}, "method": {"name": "the phonons' Boltzmann equation with three-phonon, four-phonon and isotope scattering, and wave-like tunnelling between branches, on forces from r²SCAN+rVV10", "program": "The DFT code, phono3py 4.13 and FourPhonon 1.3, with our own scripts for the force constants", "known_error": "In our test of r²SCAN near 300 K on 44 crystals that are bonded in three dimensions, it lay typically 13% above single crystals' measured values and 50% above polycrystals', and one in ten was off by a factor of 2."}, "notes": ["The crystal is taken as perfectly ordered, and any mixing of its elements on one kind of site, as in a solid solution, would usually lower the conductivity, and greatly if their masses differ widely.", "The conductivity is a mean over directions, for the perfect lattice as it is at 0 K, whether or not that survives to this temperature.", "The force constants were fitted to the forces in 206 randomly displaced supercells, with Born charges found by perturbation theory with r²SCAN.", "The strongest bonds set the cubic forces' share, which says little of a loosely held atom.", "The carriers' medians are weighted by the heat that each mode carries, and that of the free path needn't be the product of the other two. These medians follow whichever modes still carry the heat, so more scattering can raise them.", "Branches are counted from the lowest at each wavevector.", "The phonons' mesh has 1,694 wavevectors, and a listed mode's share of the heat is that of all its equivalent wavevectors together. The modes nearest Γ also stand for the longer waves that the mesh misses, so their shares, and those of the lowest frequencies, depend on the mesh. The four-phonon rates are sampled at random, so the lifetime and share of a mode that is scattered mostly that way can be far off.", "Tunnelling between branches is in the conductivity, and is left out of the shares of the heat and of the medians.", "An element's sites are numbered in the order in which the structure lists them.", "Wavevectors q are in the reciprocal axes of the conventional cell.", "The values leave out spin–orbit coupling.", "The remaining notes are on the crystal's structure and ground state.", "Without spin–orbit coupling, a narrow gap in r²SCAN+rVV10 of a compound of Sb, Te, Hg or Tl can be too wide as well as too narrow.", "With spin–orbit coupling a gap in r²SCAN+rVV10 is usually too narrow, so it needn't be nearer the real one than the gap without."], "structure": {"cell": {"a": 6.092, "c": 12.089}, "sites": [["Hg", "2a", 0, 0, 0], ["Hg", "2c", 0, 0.5, 0.25], ["Si", "2b", 0, 0, 0.5], ["Te", "8g", 0.1933, 0.2588, 0.6315]], "relaxed_in": "r²SCAN+rVV10", "starting_structure": "a calculated one, made by putting other elements into a structure from the Materials Project or the Crystallography Open Database and relaxing it with the learned potential PET-OMat"}, "values": {"conductivity_W_per_m_K": 1.2, "conductivity_by_axis_W_per_m_K": {"a": 1.3, "b": 1.3, "c": 0.88}, "isotopically_pure_conductivity_W_per_m_K": 1.2, "conductivity_in_100_nm_grains_W_per_m_K": 0.65, "conductivity_by_axis_within_one_100_nm_grain_W_per_m_K": {"a": 0.77, "b": 0.77, "c": 0.41}, "frequency_below_which_heat_is_carried_in_100_nm_grains_cm-1": {"50%": 23, "90%": 45}, "percent_of_heat_by_the_lowest_three_branches_in_100_nm_grains": 71, "lattice_thermal_diffusivity_mm2_per_s": 0.94, "isochoric_heat_capacity_MJ_per_m3_K": 1.24, "heat_carriers": {"median_free_path_nm": 85, "median_speed_km_per_s": 1.5, "median_lifetime_ps": 44, "percent_of_heat_capacity_that_carries_half_the_heat": 0.28}, "frequency_below_which_heat_is_carried_cm-1": {"50%": 18, "90%": 40}, "percent_of_heat_by_frequency_cm-1": {"0 to 10": 25, "10 to 15": 17, "15 to 20": 16, "20 to 25": 18, "25 to 30": 7, "30 to 35": 3, "35 to 40": 5, "40 to 45": 4, "45 to 50": 1, "over 50": 5}, "percent_of_heat_by_branch": {"1": 30, "2": 26, "3": 28, "4": 4, "5": 5, "6": 3, "7 to 21": 5}, "modes_that_carry_the_most_heat": [{"branch": 3, "at": "q = (1/11, 0, 0)", "equivalent_wavevectors": 4, "frequency_cm-1": 14, "speed_km_per_s": 2.8, "lifetime_ps": 98, "percent_of_heat": 5.9}, {"branch": 3, "at": "q = (1/11, 0, 1/7)", "equivalent_wavevectors": 8, "frequency_cm-1": 18, "speed_km_per_s": 2.6, "lifetime_ps": 68, "percent_of_heat": 5.7}, {"branch": 2, "at": "q = (1/11, 0, 0)", "equivalent_wavevectors": 4, "frequency_cm-1": 9, "speed_km_per_s": 2.0, "lifetime_ps": 140, "percent_of_heat": 4.6}, {"branch": 1, "at": "q = (1/11, 0, 1/7)", "equivalent_wavevectors": 8, "frequency_cm-1": 8, "speed_km_per_s": 1.3, "lifetime_ps": 210, "percent_of_heat": 4.4}, {"branch": 1, "at": "q = (1/11, 0, 0)", "equivalent_wavevectors": 4, "frequency_cm-1": 8, "speed_km_per_s": 1.6, "lifetime_ps": 210, "percent_of_heat": 4.2}, {"branch": 3, "at": "q = (0, 0, 1/7)", "equivalent_wavevectors": 2, "frequency_cm-1": 10, "speed_km_per_s": 2.4, "lifetime_ps": 250, "percent_of_heat": 4.1}, {"branch": 3, "at": "q = (1/11, 1/11, 0)", "equivalent_wavevectors": 4, "frequency_cm-1": 22, "speed_km_per_s": 2.8, "lifetime_ps": 67, "percent_of_heat": 3.3}, {"branch": 2, "at": "q = (1/11, 0, 1/7)", "equivalent_wavevectors": 8, "frequency_cm-1": 12, "speed_km_per_s": 1.9, "lifetime_ps": 57, "percent_of_heat": 2.5}], "heat_capacity_weighted_anharmonic_linewidth_percent_of_frequency": 3.1, "cubic_forces_at_classical_thermal_displacements_percent_of_harmonic": 22, "four_phonon_percent_of_heat_carrying_phonons_scattering": 16, "tunnelling_percent_of_conductivity": 5}, "ground_state": {"method": "r²SCAN+rVV10", "program": "dft", "energy_above_hull_meV_per_atom": 0, "magnetic_order": "none"}, "notes_on_the_results": {"notes": ["The conductivity would be 20% higher without four-phonon scattering, and unchanged in the relaxation-time approximation.", "Our own correction for the longest sound waves, which phono3py's mesh samples poorly, gives 17% of the conductivity.", "The grains' walls are taken to scatter every phonon. The conductivity in grains includes 0.06 W/(m K) of tunnelling, which was calculated again with the walls' scattering added to the modes' widths. The values by axis within one grain include tunnelling.", "Tunnelling isn't calculated again for the mean values without four-phonon scattering and with one isotope of each element, but is held at 0.06 W/(m K).", "By the fitted force constants, the lowest optical mode at Γ is 31 cm⁻¹, moving the atoms mostly perpendicular to c, with 71% of its kinetic energy on Hg (38% on Hg1 and 33% on Hg2) and 29% on Te; and the lowest mode of the waves that double the cell, at q = (1/2, 1/2, 0), is 24 cm⁻¹, with 65% of its kinetic energy on Hg (50% on Hg2 and 15% on Hg1) and 35% on Te. Under 40 cm⁻¹ the fit can be off by tens of cm⁻¹, and can hide a weak instability. A mode can be low because its atoms are heavy, so these shares needn't show which atom is held most loosely.", "A separate calculation of its harmonic spectrum, by frozen waves, found no imaginary mode at its own wavevectors."]}, "run_times": {"this_property": ["Drawing of randomly displaced supercells: 2 s on 4 vCPUs (AMD EPYC).", "r²SCAN+rVV10 single point, 197 runs: from 10 s (21 atoms, 9 k-points) to 2.0 min (35 atoms, 6 k-points) on 4 vCPUs, summing to 1.9 h.", "r²SCAN+rVV10 single point, 6 runs (35 atoms): from 3 s (12 k-points) to 3 s (16 k-points) on one H100 GPU, summing to 18 s.", "r²SCAN+rVV10 single point, 7 runs: from 6 s (28 atoms, 2×2×2 k-mesh) to 25 s (35 atoms, 12 k-points) on 16 vCPUs, summing to 86 s.", "r²SCAN DFPT permittivity and Born charges with their ground state (7 atoms, 5×5×5 k-mesh, 7×7×7 k-mesh for the density and further k-points of its own for the field's response): 9.6 min on 4 vCPUs (Intel Xeon).", "phono3py and FourPhonon, phonon Boltzmann transport with three-phonon scattering and randomly sampled four-phonon processes, after a fit of force constants to given forces (7 atoms, 1,694 three-phonon q-points): 6.1 min on 16 vCPUs (AMD EPYC).", "Together these used 10 vCPU-hours and 18 s of an H100."]}}